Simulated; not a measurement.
{"formula": "Ba7B4S13", "space_group": "C2/c", "property": "band gap", "method": {"name": "HSE06, without phonons or spin–orbit coupling, but for the values that name the coupling", "program": "dft", "known_error": "In our tests on 150 semiconductors to which it gave 1 to 4 eV, HSE06 missed the measured gap by 0.3 eV on average, and was up to about 1 eV too narrow in ionic ones."}, "notes": ["HSE06's band edges were sought on its k-mesh, at points where the ground state's bands lie at or near their edges, and where its own levels pointed to a narrower gap. So a place that symmetry doesn't fix is usually taken from those bands, and is only rough.", "Coordinates of k are in the reciprocal axes of the conventional cell."], "values": {"band_gap_eV": 3.39, "gap_type": "indirect, but nearly direct", "valence_top_at": "near k = (0.2, 0, −0.07)", "conduction_bottom_at": "zone-boundary point k = (0, 1, 0)", "least_direct_gap_eV": 3.4, "least_direct_gap_at": "Γ", "band_gap_with_spin_orbit_eV": 3.39}, "structure": {"cell": {"a": 10.143, "b": 23.911, "c": 10.147, "beta": 90.16}, "sites": [["Ba", "4e", 0, 0.0021, 0.25], ["Ba", "4e", 0, 0.5095, 0.25], ["Ba", "4e", 0, 0.832, 0.25], ["Ba", "8f", 0.1058, 0.3278, 0.0304], ["Ba", "8f", 0.2201, 0.1749, 0.356], ["B", "8f", 0.0992, 0.1167, 0.0676], ["B", "8f", 0.1801, 0.3881, 0.3498], ["S", "4e", 0, 0.7044, 0.25], ["S", "8f", 0.0448, 0.0818, 0.4986], ["S", "8f", 0.0979, 0.1941, 0.0614], ["S", "8f", 0.101, 0.4245, 0.4854], ["S", "8f", 0.1874, 0.3104, 0.347], ["S", "8f", 0.2345, 0.08, 0.1472], ["S", "8f", 0.2426, 0.4234, 0.2053]], "relaxed_in": "r²SCAN+rVV10", "starting_structure": "a measured one from the Crystallography Open Database"}, "ground_state": {"method": "r²SCAN+rVV10", "program": "dft", "energy_above_hull_meV_per_atom": 0, "band_gap_eV": 2.72, "magnetic_order": "none"}, "notes_on_the_results": {"notes": ["At their nearest, the two edges' k-points lie 0.29 Å⁻¹ apart.", "Spin–orbit coupling doesn't change the gap in r²SCAN on this structure, and so is taken not to change HSE06's."]}, "run_times": {"this_property": ["HSE06 single point with band energies (48 atoms, 6 k-points, bands at 5 k-points): 69 s on 32 vCPUs (AMD EPYC).", "r²SCAN single point, 2 runs (48 atoms): 13 s (12 k-points) and 22 s (36 k-points) on 16 vCPUs (AMD EPYC).", "r²SCAN single point with band energies, 3 runs (48 atoms, 12 k-points): from 20 s (bands at 12 k-points) to 39 s (bands at 35 k-points) on 16 vCPUs (AMD EPYC), summing to 87 s.", "r²SCAN+SOC single point with band energies (48 atoms, 12 k-points, with a search for the band edges over many further k-points): 52 s on 16 vCPUs (AMD EPYC).", "Together these used 83 vCPU-minutes.", "Of these, the runs added for a study of the band edges with spin–orbit coupling (methods run: r²SCAN, r²SCAN+SOC) used 46 vCPU-minutes.", "A calculation may also rest on runs that weren't added for it."]}}